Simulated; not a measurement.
{"formula": "AgReO4", "space_group": "Pmn2_1", "property": "effective masses", "method": {"name": "r²SCAN without spin–orbit coupling or phonons, as the bare bands' conductivity masses, averaged over each edge's carriers at 300 K", "program": "The DFT code and BoltzTraP2 26.3.1", "known_error": "We have no test on bands as narrow as its holes', whose masses depend strongly on the functional, and whose real carriers often hop as small polarons, while in our tests the electrons' masses of 12 semiconductors were 8% off HSE06's."}, "notes": ["A carrier's mass is the harmonic mean over directions.", "The distance to the next band is the least at one k-point, among the states within 0.1 eV of the edge.", "Spin–orbit coupling on its heavy atoms can change the masses markedly.", "Coordinates of k are in the reciprocal axes of the conventional cell.", "The remaining notes are on the crystal's structure and ground state.", "r²SCAN puts Cu's and Ag's filled d levels too high, so such a compound's gap is typically 0.8 to 1.5 eV too narrow, and can close.", "With spin–orbit coupling a gap in r²SCAN is usually too narrow, so it needn't be nearer the real one than the gap without."], "caution": "The crystal's structure or ground state is in some doubt; see the notes after the results.", "values": {"electron_mass_mₑ": 2.8, "electron_masses_by_direction_mₑ": {"along c": 2.1, "along b": 2.1, "along a": 8.4}, "electron_density_of_states_mass_mₑ": 4.9, "effective_density_of_conduction_states_at_300_K_per_cm3": 2.7e+20, "conduction_bottom_at": "zone-boundary point k = (0.5, 0.5, 0.5)", "distance_to_the_next_conduction_band_eV": 0.0, "hole_mass_mₑ": 3.1, "hole_masses_by_direction_mₑ": {"along a": 2.5, "along b": 2.7, "along c": 5.2}, "hole_density_of_states_mass_mₑ": 3.1, "effective_density_of_valence_states_at_300_K_per_cm3": 1.4e+20, "valence_top_at": "zone-boundary point k = (0, 0.5, 0)", "distance_to_the_next_valence_band_eV": 0.21}, "structure": {"cell": {"a": 7.112, "b": 5.224, "c": 5.051}, "sites": [["Ag", "2a", 0, 0.1028, 0], ["Re", "2a", 0, 0.6376, 0.5006], ["O", "2a", 0, 0.3177, 0.4123], ["O", "2a", 0, 0.6656, 0.8428], ["O", "4b", 0.1989, 0.7869, 0.3752]], "relaxed_in": "r²SCAN", "starting_structure": "a calculated one from the Alexandria database"}, "ground_state": {"method": "r²SCAN", "program": "dft", "energy_above_hull_meV_per_atom": 31, "magnetic_order": "none"}, "notes_on_the_results": {"notes": ["Two bands meet at the conduction bottom, to within 5 meV.", "The remaining notes are on the crystal's structure and ground state.", "The crystal lies 31 meV per atom above another structure of this formula, a measured one (COD 2008824) in space group I4_1/a."]}, "run_times": {"this_property": ["r²SCAN single point with band energies (12 atoms, 72 k-points, bands at 60 k-points): 32 s on 4 vCPUs (Intel Xeon).", "r²SCAN single point with band energies, 4 runs (12 atoms, 72 k-points): from 7 s (bands at 153 k-points) to 16 s (bands at 285 k-points) on 16 vCPUs, summing to 39 s.", "BoltzTraP2, band interpolation and Boltzmann transport (12 atoms, 6 bands, 458 irreducible k-points): 7 s on 4 vCPUs (AMD EPYC).", "Together these used 13 vCPU-minutes."]}}